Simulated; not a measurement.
{"formula": "YAsO4", "space_group": "I4_1/amd", "property": "doping limits", "method": {"name": "r²SCAN supercells of the charged native defects, at one k-point, corrected for their size, and set against HSE06's band edges", "program": "VASP 6.6.1, with our DFT code for the band edges and the permittivity, and pydefect 0.10.1 for the correction", "known_error": "Where two crystals' limits differed by 0.75 eV or more, the one with the lower value had reached the higher measured carrier density in 26 of 26 p-type pairs, mostly against three oxides, and 36 of 47 n-type ones, and in wide gaps the limits can be too hopeful by 0.7 eV or more."}, "notes": ["The limits are from vacancies of Y, As and O; the vacancy of a whole AsO₄ ion; interstitial Y, As and O; the antisites O on Y, O on As, Y on O, As on O, As on Y and Y on As. Net charges are in brackets, with any spin. With its electrons paired, each is taken at its usual charges, or, if it has none, at growing charges of both signs, up to one that is too great for it, and beyond 4 only as far as its ions' full charges lead. Unpaired electrons are tried where one of those states has a level for them. A listed state needn't be the defect's stable one anywhere in the gap, and at a high charge may include carriers that the host traps beside it. No molecular ion was calculated as an interstitial. The supercell has 48 atoms, and its images lie 9.5 Å apart. There, at one mean-value k-point, away from Γ, VASP relaxed 95 defect structures with PBEsol, and then, with r²SCAN, each defect's best at each charge that it held. A relaxation stops, often at its first step in the second functional, once it is predicted to gain under 4 meV more in the first or 8 meV in the second, and that gain is counted. One that runs out of steps may have up to 50 meV left. The size correction (after Kumagai and Oba) uses a static permittivity of 8.9 to 10.2 by axis.", "A limit is the Fermi level at which the first of these native defects costs nothing, and says nothing of whether a dopant dissolves or is shallow.", "The remaining notes are on the crystal's structure and ground state.", "The gap in r²SCAN is typically 20 to 30% too narrow, by our tests."], "caution": "Some of these results are doubtful; see the notes after them.", "values": {"host_band_gap_eV": 6.11, "p_type_limit_above_valence_band_eV": 0.86, "n_type_limit_below_conduction_band_eV": 0.56, "growth_for_these_limits": "the best for each doping", "are_only_lower_bounds": true}, "structure": {"origin_choice": 2, "cell": {"a": 7.067, "c": 6.297}, "sites": [["Y", "4a", 0, 0.75, 0.125], ["As", "4b", 0, 0.25, 0.375], ["O", "16h", 0, 0.0686, 0.2008]], "relaxed_in": "r²SCAN", "starting_structure": "a calculated one from the Materials Project"}, "ground_state": {"method": "r²SCAN", "program": "our DFT code", "energy_above_hull_meV_per_atom": 0, "magnetic_order": "none"}, "notes_on_the_results": {"notes": ["Aligned by the mean electrostatic potential, HSE06's valence-band top lies 0.83 eV below r²SCAN's, and its conduction-band bottom 0.43 eV above r²SCAN's, whose gap is 4.85 eV with the supercell's settings. The chemical potentials are bounded by the crystal's competing phases, calculated in our DFT code with r²SCAN at 0 K, and by O₂ at 1000 K and 1 bar, with free energies from CODATA and the NIST-JANAF tables. Any lower form of its own formula is ignored.", "p-type limit: 0.86 eV, counted from the valence-band top into the gap. With the Fermi level there, the AsO₄ vacancy (3+) costs nothing. This is in the growth that favours p-type doping most, with chemical potentials, counted from the elements at 0 K, of −9.81 eV for Y, −1.51 eV for As and −1.10 eV for O, in equilibrium with O₂ gas at 1000 K and 1 bar and solid AsO₂ from the Materials Project.", "In that growth, with the Fermi level at the valence-band top, the formation energies, in the order in which the donors would pin it, are −2.59 eV for the AsO₄ vacancy (3+), −1.66 eV for the O vacancy (2+), −3.46 eV for interstitial As (5+), −1.90 eV for interstitial As (3+), −3.07 eV for As on O (5+), −2.41 eV for interstitial As (4+, spin 1/2), −2.19 eV for As on O (4+, spin 1/2), −1.41 eV for As on O (3+), −0.74 eV for interstitial Y (3+), −1.35 eV for As on O (6+, spin 1/2), −0.24 eV for As on Y (2+), −0.28 eV for Y on O (5+), 0.09 eV for As on O (7+), 0.10 eV for Y on O (4+, spin 1/2), 0.50 eV for As on Y (3+, spin 1/2), 1.21 eV for Y on O (3+), 0.47 eV for As on Y (+, spin 1/2), 0.95 eV for interstitial As (2+, spin 1/2), 0.67 eV for the O vacancy (+, spin 1/2), 1.81 eV for As on O (2+, spin 1/2), 2.94 eV for interstitial Y (2+, spin 1/2), 6.98 eV for O on Y (4+, spin 3/2), 6.89 eV for O on Y (3+, spin 2), 4.89 eV for Y on O (2+, spin 1/2), 6.38 eV for O on Y (2+, spin 1/2), 4.16 eV for As on O (+), 7.32 eV for O on Y (+), 7.80 eV for Y on O (+) and 9.64 eV for O on As (+). Where a defect costs more at a greater charge, by these energies it never takes that charge with the Fermi level in the gap. Around the AsO₄ vacancy (3+), its 2 nearest Y (at first 3.15 Å away) move about 0.15 Å outwards, counted from where the ion's middle was.", "n-type limit: 0.56 eV, counted from the conduction-band bottom into the gap. With the Fermi level there, interstitial O (2−) costs nothing. This is in the growth that favours n-type doping most, with chemical potentials, counted from the elements at 0 K, of −6.05 eV for Y, 0.00 eV for As and −2.42 eV for O, in equilibrium with elemental As and solid Y₂O₃ from the Materials Project.", "In that growth, with the Fermi level at the conduction-band bottom, the formation energies, in the order in which the acceptors would pin it, are −1.13 eV for interstitial O (2−), −1.41 eV for the Y vacancy (3−), −0.63 eV for Y on As (2−), −0.85 eV for the As vacancy (5−), 1.10 eV for the As vacancy (4−, spin 1/2), 1.60 eV for O on Y (4−, spin 1/2), 2.01 eV for O on Y (5−, spin 1), 1.80 eV for As on O (3−), 3.19 eV for O on As (5−), 2.15 eV for As on O (2−, spin 1/2), 4.49 eV for O on As (4−, spin 1/2), 3.48 eV for O on Y (3−), 1.63 eV for interstitial O (−, spin 1/2), 4.90 eV for O on As (3−), 3.30 eV for the Y vacancy (2−, spin 1/2), 2.65 eV for As on O (−), 5.56 eV for O on Y (2−, spin 1/2), 3.17 eV for Y on As (−, spin 1/2), 6.91 eV for O on As (2−, spin 1/2), 9.08 eV for O on Y (−) and 10.06 eV for O on As (−). Where a defect costs more at a greater charge, by these energies it never takes that charge with the Fermi level in the gap. For O on As (7−), Y on O (−) and Y on O (3−) there is only a rough estimate from PBEsol, by which each would pin the Fermi level later. Interstitial O (2−) has 2 As at 1.88 to 1.94 Å and 1 Y at 2.43 Å, and 2 O atoms have moved 0.6 to 0.7 Å away from it.", "HSE06 often falls short in a gap this wide. DD-RSH-CAM, a hybrid whose exact exchange follows the crystal's screening in r²SCAN, puts the band edges 8.2 eV apart, by our DFT code and without spin–orbit coupling. In oxides that is often 0.5 eV or more too wide. With its edges in place of HSE06's, the same defects would give a p-type limit of 2.23 eV and an n-type limit of 1.23 eV. In our tests on four oxides and nitrides, published n-type limits lay within about 0.2 eV of DD-RSH-CAM's, and three p-type ones between the two hybrids'.", "The AsO₄ vacancy (4+), O on As (3+) and O on As (2+) are left out, since each doesn't hold that charge here, and takes electrons from the valence band or from distant atoms. O on Y (6−) is left out, since it doesn't hold that charge here, and gives electrons to the conduction band or to distant atoms. Whether a defect holds a charge was tested only in PBEsol or r²SCAN, so a state that is left out might be held with the Fermi level between r²SCAN's band edge and HSE06's. A hole or an electron in a wide orbital that is made of a band's own states is taken to move with that band's edge from r²SCAN to HSE06. The formation energies above include that change, which is 0.83 eV for As on Y (3+, spin 1/2) and 0.83 eV for the Y vacancy (2−, spin 1/2).", "A self-trapped electron in the perfect crystal, which isn't counted here, costs nothing with the Fermi level 0.84 eV below the conduction-band bottom, so by this method it pins the Fermi level there first."]}, "run_times": {"this_property": ["Our DFT code, r²SCAN single point (12 atoms, 4×4×4 k-mesh): 3 s on 4 vCPUs (Intel Xeon 6975P-C).", "Our DFT code, HSE06 single point with band energies (12 atoms, 32 k-points, bands at 2 k-points): 23 s on 16 vCPUs (AMD EPYC).", "Our DFT code, r²SCAN single point with band energies (12 atoms, 5×5×5 k-mesh, bands at 4 k-points): 7 s on 4 vCPUs (AMD EPYC).", "Our DFT code, r²SCAN DFPT Γ-point phonons, permittivity and Born charges with their ground state (12 atoms, 4×4×4 k-mesh, further k-points of its own for the field's response): 17 s on 16 vCPUs (AMD EPYC).", "pydefect, finite-size charge corrections, 150 runs: 1 to 4 s each on 4 vCPUs, summing to 6.0 min.", "Our DFT code, r²SCAN DFPT permittivity and Born charges with their ground state (12 atoms, 4×4×4 k-mesh, further k-points of its own for the field's response): 17 s on 4 vCPUs (AMD EPYC).", "Our DFT code, RPA@r²SCAN dielectric matrix at one q-point with its ground state (12 atoms, 4 k-points, 656 empty bands, 150 eV screening cutoff): 18 s on 16 vCPUs (Intel Xeon).", "Our DFT code, DD-RSH-CAM single point (12 atoms, 32 k-points): 10 s on 16 vCPUs (AMD EPYC).", "Our DFT code, DD-RSH-CAM's screened stand-in single point with band energies (12 atoms, 32 k-points, bands at 2 k-points): 24 s on 16 vCPUs (Intel Xeon).", "Its runs, timed or not, include those on the perfect crystal, and any on an element, but not those behind its hull of competing phases."]}}